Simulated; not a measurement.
{"material": "amorphous SiO₂/largely crystalline HfO₂ with an oxide layer of 75% Tb and 25% Pr", "family": "dipole layers between amorphous silica and largely crystalline hafnia", "design": {"dopant": "Pr", "codopant": "Tb", "share": 75}, "added_cations_1e14_per_cm2": {"Pr": 1.81, "Tb": 5.44}, "method": "Learned potentials made this structure. NEP89 quenched the two films, and PET-MAD relaxed them, and then, with every mass set to 25 u, melted the middle of the stack at 5000 K, held it at 3200 K for 4.5 ps, cooled it to 1400 K in 9 ps and then to 100 K, and relaxed it. r²SCAN in our DFT code at 500 eV (PAW, Γ point, dipole correction) then relaxed it for up to 12 steps, towards 0.12 eV/Å. Atoms tagged 0 stayed where the potentials put them, and those tagged 2 moved as one body. The undoped stacks' and crystalline oxides' values were calculated beforehand in our DFT code, with the same PAW files. A threshold shift is the vacuum step of a blank, which is the same stack with a layer of HfO₂, less this stack's. The learned potential is poor for open 4f shells, so it melted La in place of Pr, and only the DFT relaxation tells the two apart. There Pr is trivalent, with its 4f electrons held in the core, so their levels are left out of the gap. The learned potential is poor for open 4f shells, so it melted Y in place of Tb, and only the DFT relaxation tells the two apart. There Tb is trivalent, with its 4f electrons held in the core, so their levels are left out of the gap.", "check_against_measurements": "This method missed its check: for six elements, differences between mean shifts were 0.32 V off, where 0.25 was allowed and predicting no change gives 0.44. That supports a large change's direction, and not its size. The other quantities are unchecked. No measured shift was compared for Pr. No measured shift was compared for Tb.", "limits": "There is no silicon channel, gate metal or fixed charge, and the layer was put at the interface by hand. The potentials have no explicit long-range electrostatics. PET-MAD's energies favour large dipoles more than r²SCAN's do, so it probably exaggerates differences between layers. The slab's free faces can set its gap. The melt's height is fixed by an assumed volume for each oxide, which the added thickness mostly repeats.", "note": "This is one small glass. Its step scatters from glass to glass by 0.6 to 1.2 V, depending on the layer, so only the mean of many is a prediction. A state's shares are as our DFT code divides it among the atoms, and another division would give other shares.", "caution": "Some of these results are doubtful; see the notes after them.", "zero_of_the_shifts": "The blank only adds HfO₂ to HfO₂, which should shift nothing, yet its vacuum step lies 0.26 ± 0.05 V from that of the stack with no layer, for an unknown cause. So the zero of these shifts is unsure by about that much, and those from the blank were mostly more negative than the measured ones.", "threshold_shift_of_all_cells_V": {"mean": -0.464, "standard_error": 0.074, "cells": 128, "mean_from_the_stack_with_no_layer": -0.199}, "r2SCAN": {"vacuum_step_hafnia_less_silica_eV": -1.2, "slab_gap_eV": 4.024, "highest_filled_state_shares": {"O": 0.95, "Si": 0.0, "Hf": 0.05, "Tb": 0.0, "Pr": 0.0}, "lowest_empty_state_shares": {"O": 0.46, "Si": 0.0, "Hf": 0.53, "Tb": 0.0, "Pr": 0.0}, "threshold_shift_V": -0.393, "largest_force_left_eV_per_angstrom": 0.081, "dopants": {"Pr": {"effective_coordination_number": 4.76, "oxygen_bond_angstrom": 2.437, "share_of_its_oxygens_on_Si": 0.2, "share_of_its_oxygens_on_Hf": 0.7}, "Tb": {"effective_coordination_number": 5.01, "oxygen_bond_angstrom": 2.26, "share_of_its_oxygens_on_Si": 0.48, "share_of_its_oxygens_on_Hf": 0.56}}, "Si_O_Si_bridges": 41, "oxygens_on_one_Si": 14, "O_O_bonds": 0}, "structure_from_the_learned_potentials": {"cell_angstrom": [10.5, 10.5, 29.0], "elements": "O O O Si O Si O Si O O O Si Si O Si O Si O O Si O O O Si Si O O O Si Si O Si O Si O Si O Si O Si O O Si O Si O O O O Si O O O O O O O O O O Si O Si O Si O O O O O Si O O O O O Hf O Hf Hf Hf Hf O O O O Hf O O Hf O O Hf O O Hf O O Hf O O O Hf O O O O Hf O Hf Hf O O O Hf O Hf O Hf O Hf O O Hf O O O O O O O O O O Hf Hf O Hf O Hf O O Hf O O Tb O Pr Pr O O Tb O O O Tb O Tb O O O O Tb Tb", "tags": "00010110010111000001011011011100011010101001101101001010110000110101000111112111221121212222221222112111212122122211121211122221211211212212211211111111111111111111", "positions_angstrom": [[5.747, 2.725, 7.493], [1.735, 3.892, 5.524], [0.318, 4.396, 7.671], [6.219, 3.017, 8.998], [6.294, 5.914, 7.353], [3.626, 3.966, 10.81], [2.391, 4.195, 9.77], [0.259, 4.372, 6.044], [9.318, 0.576, 5.263], [9.16, 7.494, 11.557], [5.131, 6.697, 5.257], [0.069, 8.252, 11.573], [0.933, 4.793, 9.175], [10.105, 1.802, 12.448], [8.843, 1.992, 5.923], [10.344, 5.91, 5.64], [7.461, 5.685, 8.455], [9.013, 8.357, 5.903], [1.593, 8.544, 7.627], [5.441, 9.03, 11.505], [6.5, 4.325, 5.302], [5.412, 8.899, 9.867], [10.446, 9.817, 12.206], [5.953, 2.95, 5.904], [1.521, 7.929, 9.098], [4.221, 8.474, 12.356], [3.918, 0.04, 8.49], [0.46, 7.025, 18.644], [9.243, 8.328, 16.561], [4.17, 8.934, 8.856], [9.634, 3.344, 5.433], [9.035, 6.769, 6.105], [1.346, 0.962, 8.295], [3.07, 3.055, 13.627], [10.331, 4.474, 10.285], [6.416, 5.857, 5.724], [0.386, 8.599, 10.019], [2.049, 9.017, 6.144], [6.731, 1.629, 9.665], [10.226, 0.905, 8.326], [7.279, 6.672, 9.708], [4.352, 7.884, 7.596], [3.193, 3.701, 6.253], [1.3, 6.361, 9.025], [7.669, 6.961, 11.254], [0.735, 9.336, 5.287], [2.946, 8.332, 9.75], [4.178, 5.175, 11.784], [9.304, 1.963, 7.492], [6.804, 1.171, 11.244], [8.743, 6.346, 7.677], [9.842, 10.011, 7.599], [8.223, 9.074, 15.58], [4.4, 3.028, 5.339], [6.706, 8.07, 11.925], [3.531, 5.275, 6.734], [4.962, 3.537, 9.923], [3.144, 2.871, 11.986], [7.236, 1.981, 5.588], [2.794, 10.474, 6.252], [9.833, 9.723, 5.999], [7.792, 6.409, 5.149], [9.686, 0.601, 11.457], [8.121, 0.252, 11.498], [3.943, 6.858, 6.36], [9.951, 0.996, 9.917], [7.516, 4.09, 8.772], [10.376, 7.262, 16.027], [2.828, 7.73, 5.546], [3.059, 2.506, 7.375], [2.815, 0.906, 7.604], [5.642, 0.156, 11.745], [0.962, 0.375, 19.345], [3.204, 5.598, 19.465], [9.245, 2.911, 20.149], [2.273, 3.117, 20.139], [0.481, 5.632, 23.42], [4.41, 1.235, 18.807], [9.7, 5.626, 17.581], [1.778, 3.902, 16.144], [2.232, 8.297, 22.316], [7.48, 5.633, 23.42], [1.18, 2.375, 17.439], [9.128, 8.435, 20.203], [7.482, 6.886, 21.837], [5.649, 8.386, 20.257], [9.23, 8.296, 22.318], [8.297, 7.231, 17.376], [7.479, 4.162, 22.033], [5.728, 3.046, 22.322], [0.48, 9.412, 22.033], [9.229, 4.485, 23.848], [7.482, 0.381, 23.426], [7.478, 1.635, 21.845], [1.645, 9.635, 15.616], [0.48, 0.38, 23.427], [5.735, 9.734, 23.848], [2.23, 4.483, 23.85], [1.302, 5.839, 20.005], [9.381, 1.322, 15.477], [7.483, 9.414, 22.029], [10.337, 4.408, 15.954], [7.55, 3.674, 19.194], [5.33, 10.104, 16.21], [5.725, 1.678, 23.799], [6.809, 2.449, 15.804], [2.229, 6.926, 23.788], [0.348, 9.027, 19.402], [5.73, 6.928, 23.79], [3.979, 5.633, 23.418], [8.735, 3.181, 15.547], [3.977, 4.16, 22.03], [9.228, 9.732, 23.851], [9.232, 1.676, 23.799], [0.584, 2.325, 19.358], [8.301, 4.107, 17.323], [4.133, 3.162, 19.117], [2.228, 1.673, 23.801], [7.37, 7.591, 19.288], [5.728, 4.487, 23.844], [4.034, 7.433, 19.381], [5.828, 2.981, 20.251], [8.238, 5.653, 19.305], [2.228, 3.043, 22.325], [0.48, 6.885, 21.835], [3.981, 6.886, 21.835], [2.233, 9.731, 23.846], [7.153, 9.481, 18.463], [9.233, 6.926, 23.792], [7.449, 1.71, 18.491], [3.629, 3.141, 16.958], [0.48, 1.633, 21.843], [4.593, 3.087, 14.227], [8.346, 4.004, 13.859], [9.228, 3.045, 22.324], [1.969, 7.668, 16.308], [3.977, 1.634, 21.843], [5.733, 8.297, 22.316], [5.871, 5.391, 15.101], [3.982, 0.38, 23.426], [3.985, 9.413, 22.032], [5.683, 4.14, 18.112], [5.419, 3.789, 16.155], [0.48, 4.16, 22.033], [5.616, 6.988, 18.184], [0.491, 0.484, 14.335], [9.996, 9.334, 17.592], [3.285, 0.466, 16.838], [5.664, 7.819, 16.013], [0.346, 4.528, 18.885], [2.363, 4.442, 14.155], [3.08, 6.793, 12.94], [3.221, 8.403, 17.738], [7.0, 2.599, 11.992], [1.157, 7.457, 12.394], [7.408, 0.373, 16.687], [3.42, 7.382, 15.032], [6.345, 0.532, 19.867], [2.188, 1.938, 14.493], [7.556, 5.49, 11.9], [2.122, 8.054, 20.198], [2.054, 5.687, 16.804], [9.073, 3.749, 11.82], [6.138, 4.363, 13.091]]}, "structure_after_r2SCAN": {"cell_angstrom": [10.5, 10.5, 29.0], "elements": "O O O Si O Si O Si O O O Si Si O Si O Si O O Si O O O Si Si O O O Si Si O Si O Si O Si O Si O Si O O Si O Si O O O O Si O O O O O O O O O O Si O Si O Si O O O O O Si O O O O O Hf O Hf Hf Hf Hf O O O O Hf O O Hf O O Hf O O Hf O O Hf O O O Hf O O O O Hf O Hf Hf O O O Hf O Hf O Hf O Hf O O Hf O O O O O O O O O O Hf Hf O Hf O Hf O O Hf O O Tb O Pr Pr O O Tb O O O Tb O Tb O O O O Tb Tb", "tags": "00010110010111000001011011011100011010101001101101001010110000110101000111112111221121212222221222112111212122122211121211122221211211212212211211111111111111111111", "positions_angstrom": [[5.747, 2.725, 7.493], [1.735, 3.892, 5.524], [0.318, 4.396, 7.671], [6.216, 3.015, 8.987], [6.294, 5.914, 7.353], [3.592, 3.996, 10.7], [2.41, 4.231, 9.62], [0.259, 4.372, 6.044], [9.318, 0.576, 5.263], [9.129, 7.506, 11.467], [5.131, 6.697, 5.257], [0.014, 8.299, 11.542], [0.931, 4.825, 9.142], [9.992, 1.848, 12.378], [8.843, 1.992, 5.923], [10.344, 5.91, 5.64], [7.461, 5.685, 8.455], [9.013, 8.357, 5.903], [1.593, 8.544, 7.627], [5.415, 9.044, 11.488], [6.5, 4.325, 5.302], [5.404, 8.906, 9.854], [10.349, 9.848, 12.184], [5.953, 2.95, 5.904], [1.508, 7.96, 9.105], [4.225, 8.469, 12.355], [3.918, 0.04, 8.49], [0.31, 7.297, 18.304], [9.016, 8.521, 16.25], [4.162, 8.934, 8.849], [9.634, 3.344, 5.433], [9.035, 6.769, 6.105], [1.346, 0.962, 8.295], [2.919, 3.139, 13.465], [10.366, 4.502, 10.272], [6.416, 5.857, 5.724], [0.388, 8.674, 10.006], [2.049, 9.017, 6.144], [6.709, 1.611, 9.622], [10.226, 0.905, 8.326], [7.234, 6.749, 9.633], [4.352, 7.884, 7.596], [3.193, 3.701, 6.253], [1.246, 6.402, 9.03], [7.628, 7.009, 11.181], [0.735, 9.336, 5.287], [2.944, 8.324, 9.748], [4.136, 5.203, 11.662], [9.304, 1.963, 7.492], [6.736, 1.164, 11.204], [8.743, 6.346, 7.677], [9.842, 10.011, 7.599], [7.975, 9.226, 15.255], [4.4, 3.028, 5.339], [6.707, 8.123, 11.898], [3.531, 5.275, 6.734], [4.959, 3.541, 9.887], [3.027, 2.912, 11.837], [7.236, 1.981, 5.588], [2.794, 10.474, 6.252], [9.833, 9.723, 5.999], [7.792, 6.409, 5.149], [9.606, 0.618, 11.419], [8.05, 0.245, 11.448], [3.943, 6.858, 6.36], [9.907, 1.016, 9.895], [7.516, 4.09, 8.772], [10.176, 7.474, 15.744], [2.828, 7.73, 5.546], [3.059, 2.506, 7.375], [2.815, 0.906, 7.604], [5.568, 0.173, 11.718], [0.757, 0.617, 19.038], [2.994, 5.856, 19.203], [9.039, 3.166, 19.868], [2.071, 3.336, 19.843], [0.282, 5.906, 23.12], [4.24, 1.437, 18.552], [9.512, 5.861, 17.3], [1.58, 4.092, 15.916], [2.033, 8.571, 22.016], [7.281, 5.907, 23.12], [0.905, 2.599, 17.169], [8.935, 8.694, 19.902], [7.282, 7.159, 21.537], [5.46, 8.662, 19.967], [9.031, 8.57, 22.018], [8.075, 7.438, 17.084], [7.28, 4.435, 21.733], [5.528, 3.319, 22.022], [0.28, 9.685, 21.733], [9.03, 4.759, 23.548], [7.283, 0.654, 23.126], [7.279, 1.908, 21.545], [1.517, 9.8, 15.462], [0.281, 0.654, 23.127], [5.536, 10.007, 23.548], [2.031, 4.757, 23.55], [1.107, 6.124, 19.716], [9.158, 1.482, 15.34], [7.284, 9.688, 21.729], [10.156, 4.622, 15.708], [7.341, 3.928, 18.933], [5.138, 10.308, 15.899], [5.526, 1.951, 23.499], [6.615, 2.712, 15.547], [2.029, 7.199, 23.488], [0.132, 9.28, 19.071], [5.531, 7.202, 23.49], [3.78, 5.907, 23.118], [8.576, 3.351, 15.396], [3.778, 4.434, 21.73], [9.029, 10.006, 23.551], [9.033, 1.949, 23.499], [0.364, 2.563, 19.095], [8.09, 4.376, 17.075], [3.93, 3.356, 18.871], [2.029, 1.947, 23.501], [7.173, 7.828, 19.008], [5.528, 4.761, 23.544], [3.844, 7.684, 19.132], [5.636, 3.208, 19.974], [8.05, 5.908, 19.044], [2.029, 3.316, 22.025], [0.281, 7.158, 21.535], [3.781, 7.159, 21.535], [2.034, 10.005, 23.546], [6.967, 9.706, 18.164], [9.034, 7.2, 23.492], [7.263, 1.961, 18.204], [3.417, 3.332, 16.757], [0.281, 1.907, 21.543], [4.421, 3.178, 14.078], [8.248, 4.131, 13.689], [9.029, 3.319, 22.024], [1.794, 7.864, 16.132], [3.778, 1.908, 21.543], [5.534, 8.571, 22.016], [5.625, 5.595, 14.849], [3.783, 0.654, 23.126], [3.786, 9.687, 21.732], [5.471, 4.381, 17.879], [5.205, 4.01, 15.948], [0.281, 4.434, 21.733], [5.419, 7.205, 17.937], [0.295, 0.617, 14.257], [9.738, 9.565, 17.268], [3.152, 0.655, 16.571], [5.515, 8.001, 15.754], [0.142, 4.798, 18.634], [2.227, 4.56, 13.931], [3.015, 6.783, 12.878], [3.027, 8.671, 17.528], [6.917, 2.592, 11.932], [1.097, 7.515, 12.373], [7.196, 0.57, 16.394], [3.293, 7.535, 14.92], [6.162, 0.761, 19.603], [2.014, 2.067, 14.352], [7.467, 5.517, 11.744], [1.912, 8.31, 19.913], [1.863, 5.868, 16.572], [8.961, 3.769, 11.67], [6.04, 4.398, 12.953]]}, "notes_on_the_results": {"known_limit": "Where our DFT code holds a lanthanide's 4f shell in the core, it uses pslibrary's PAW files with an added f projector. That projector was set by agreement with VASP, so a repeat in VASP isn't wholly independent. "}, "run_times": ["melt and quench of 2 cells with the learned potential PET-MAD, 64 runs (164 atoms): 2,642 to 5,636 s each on 4 vCPUs (AMD EPYC, Intel Xeon).", "r²SCAN relaxation in our DFT code, 128 runs (164 atoms): 145 to 1,518 s each on 16 vCPUs (AMD EPYC, Intel Xeon).", "HSE06 single point in our DFT code, 4 runs (164 atoms): 459 to 726 s each on 16 vCPUs (AMD EPYC)."]}